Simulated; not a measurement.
{"formula": "Y2Ir2O7", "space_group": "Fd-3m", "property": "magnetic ground state among collinear orders", "method": {"name": "r²SCAN", "program": "The DFT code, and the DFT code for spin–orbit coupling, in r²SCAN's locally collinear form", "known_error": "On oxides and halides that come out as metals without a U in our tests, it told rightly whether a magnet has a net moment or is an antiferromagnet in 25 of 44, and gave moments to 32 of 38 that have no magnetic order."}, "notes": ["The moments are spins alone, and a site's is that within a sphere whose radius is about 0.4 of its atom's shortest bond. That holds only a third to three quarters of a 4d or 5d ion's spin.", "A label such as O2 counts that element's sites, in the structure's order.", "The values with spin–orbit coupling rest on a further run, with no atom moved and the spins started along c. All the others leave it out.", "Without a U, r²SCAN can turn an insulating oxide or halide with moments into a metal.", "The magnetic orders were compared without spin–orbit coupling, which is strong on Ir, and can change which is lowest.", "r²SCAN can give a metal moments that are too large, or that the real one lacks, and can choose the wrong order."], "caution": "Some of these results are doubtful; see the notes after them.", "values": {"magnetic_order": "ferromagnetic", "kind_of_order_is_decided_in_this_method": true, "net_moment_μB_per_formula_unit": 2.0, "magnetisation_T": 0.18, "site_moments_μB": {"Ir": 0.5, "O2": 0.09}, "spin_polarisation_at_fermi_level_percent": -88, "whole_band_gap_of_the_insulating_spin_eV": 2.38, "with_spin_orbit": {"sizes_of_spin_moments_μB": {"Ir": 0.33}, "net_spin_moment_μB_per_formula_unit": 1.29}, "without_it_on_the_same_k_points": {"sizes_of_spin_moments_μB": {"Ir": 0.5}, "net_spin_moment_μB_per_formula_unit": 2.0}, "list_of_orders": [{"order": "parallel spins", "energy_meV_per_magnetic_atom": 0}, {"order": "spins opposed in 1/3 of the Ir–Ir pairs at 3.59 Å and 2/3 at 6.22 Å (0.4 μB on Ir)", "energy_meV_per_magnetic_atom": 9.0}, {"order": "spins opposed in 2/3 of the Ir–Ir pairs at 3.59 Å and 1/3 at 6.22 Å (0.3 μB on Ir)", "energy_meV_per_magnetic_atom": 23}, {"order": "spins opposed in 2/3 of the Ir–Ir pairs at 3.59 Å and 2/3 at 6.22 Å (0.2 μB on Ir)", "energy_meV_per_magnetic_atom": 30}]}, "structure": {"origin_choice": 2, "cell": {"a": 10.164}, "sites": [["Y", "16c", 0, 0, 0], ["Ir", "16d", 0.5, 0.5, 0.5], ["O", "8a", 0.125, 0.125, 0.125], ["O", "48f", 0.4128, 0.125, 0.125]], "relaxed_in": "r²SCAN", "starting_structure": "a calculated one from the Materials Project"}, "ground_state": {"method": "r²SCAN", "program": "The DFT code, and the DFT code for spin–orbit coupling, in r²SCAN's locally collinear form", "energy_above_hull_meV_per_atom": 0}, "notes_on_the_results": {"notes": ["By their coarse meshes of k-points, the list's energies can be several meV off.", "The polarisation is averaged over about 0.1 eV, and is negative since it favours the minority spin.", "This is the lowest state found from five collinear starts. The list's distances and energies, per Ir, are from rougher runs with fewer k-points, on the structure relaxed from parallel spins. With the two compared states relaxed and with the full k-points, the best other state lies 7.1 meV per Ir higher. The list leaves out the state without moments, which lies at +38.", "The Ir ions lie on a symmetry axis and, by a rough count from the net moment, may have their d level partly filled, and no run started from a Jahn–Teller distortion that alternates from ion to ion. So r²SCAN could have missed a gap that needs such a distortion, or an order of the orbitals or charges.", "It is a half-metal, with its gap in the majority spin. The polarisation's average reaches an edge of that gap, so the polarisation isn't a half-metal's 100% in the other spin, and the crystal may only be near one.", "The run with the coupling was started afresh, and also from larger moments. The starts ended within 0.1 meV per atom of each other, and the first is given.", "With spin–orbit coupling, Ir's spin density can point many ways within each atom, and r²SCAN has no unique form for that. The run with it takes the locally collinear form, which follows the spin's direction at each point. The gap and Ir's spin can depend strongly on that choice, and on the code. The projected form, which is the DFT code's default and takes only the spin along one axis, tends to give narrower gaps, and the multicollinear form wider ones. None is known to be the most accurate.", "The integral of the spin density's size, whatever its direction, is 1.38 μB per formula unit with the coupling and 2.06 without it."]}}